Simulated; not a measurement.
{"material": "amorphous As₁₁Ge₅Se₈₄", "family": "selector and phase-change alloys", "design": {"base": "Se", "second": "Ge", "second_percent": 5, "third": "As", "third_percent": 11, "fourth": null, "fourth_percent": 0}, "nominal_atomic_percent": {"As": 11.0, "Ge": 5.0, "Se": 84.0}, "method": "One cell of this glass, which learned potentials quenched from the melt and DFT then relaxed. One cell's values scatter about the glass's. The melts were cooled under a load, which was chosen to bring six trial glasses near their measured densities. So fast a quench leaves more disorder than a real glass has, and the composition may really crystallise or unmix. VASP then calculated the cells in r²SCAN+rVV10 at one k-point, without spin. A cell counts as relaxed if no force is over 0.15 eV/Å. A learned potential proposes how the ions follow a strain or a field, and directions in which it slides are pinned. That can leave one cell's modulus a fifth too high. The moduli are Voigt's averages, an upper bound. Neighbours are counted within 0.4 Å of the sum of their covalent radii but not across four-membered rings, and their means are over the atoms. The mean bond length averages each kind of bond's median. The formation energy is from the elements' crystals and molecules, whose runs had their own cutoff and k-meshes, with no correction. The electrons' responses are plain r²SCAN's. The spectrum is of independent electrons on a finer mesh, with the empty bands raised by HSE06's shift. Tauc's line is fitted where α is 100,000 to 400,000 per cm. The index is at 1550 nm, from that spectrum alone. The index leaves out the defects' absorption, below the Tauc gap or under 0.25 eV in r²SCAN. A nearly gapless cell's index can be a fifth from the others'.", "check_against_measurements": {"summary": "Against measurements on chalcogenide films and glasses, this method's mean error, and its root-mean-square error in a change, were: density 3% low and 4% (32 cases, and 1 with no value); Young's modulus 14% low and 20% (32 cases); index 7% high and 11% (18 cases); dielectric constant κ 4% high and 24% (8 cases, and 2 with no value); Tauc gap 22% low and 29% (27 cases). Over amorphous materials of all sorts, they were 1% high and 2% for 50 bond lengths, and 1% high and 13% for 53 coordination numbers. Between like materials the Tauc gap did no better than predicting no change. There were too few cases to judge dielectric constant κ. No formation energy or thermal conductivity was compared.", "properties": {"density": {"bar": "met", "least_change_taken_as_resolved": "10%"}, "Young's modulus": {"bar": "missed, with an error in a change of 20%, against a bar of 13% and 44% for predicting no change", "least_change_taken_as_resolved": "22%"}, "refractive index": {"bar": "missed, with an error in a change of 11%, against a bar of 3.5% and 22% for predicting no change", "least_change_taken_as_resolved": "13%"}, "mean bond length": {"bar": "missed, with an error in a change of 2.7% among films, against a bar of 2% and 22% for predicting no change", "least_change_taken_as_resolved": "4%"}, "mean coordination number": {"bar": "missed, with an error in a change of 13% (15% among films), against a bar of 10% and 69% for predicting no change", "least_change_taken_as_resolved": "17%"}}, "failed": {"Tauc gap, between like materials": "an error in a change of 29%, against a bar of 9% and 24% for predicting no change"}}, "atoms_in_the_cell": {"As": 10, "Ge": 5, "Se": 82}, "density_g_per_cm3": 4.246, "youngs_modulus_gpa": 11.916, "mean_coordination": 2.206, "mean_bond_length_angstrom": 2.384, "formation_energy_ev_per_atom": 0.021, "static_dielectric_constant": 9.831, "refractive_index": 2.69, "tauc_gap_ev": 1.524, "bulk_modulus_gpa": 11.821, "shear_modulus_gpa": 4.473, "electronic_dielectric_constant": 7.421, "hse06_gap_between_levels_at_gamma_ev": 0.721, "failures": [], "structure_from_the_learned_potential": {"cubic_cell_side_angstrom": 14.433, "positions_angstrom": {"As": [[5.55, 4.516, 12.972], [6.726, 13.127, 11.607], [2.254, 4.243, 10.97], [3.355, 3.047, 2.559], [10.887, 2.95, 1.935], [8.961, 13.761, 3.368], [11.439, 11.572, 1.159], [12.041, 7.813, 1.077], [10.589, 6.794, 6.162], [1.893, 13.712, 12.211]], "Ge": [[7.247, 3.314, 2.569], [1.76, 9.214, 0.95], [6.047, 0.835, 8.886], [13.04, 4.15, 10.306], [6.918, 4.393, 10.099]], "Se": [[10.884, 4.844, 4.73], [0.417, 10.521, 10.991], [5.01, 9.108, 4.364], [7.764, 8.938, 12.086], [1.688, 11.609, 1.096], [6.688, 5.616, 2.795], [12.098, 4.375, 0.314], [13.052, 0.273, 11.62], [0.708, 8.249, 2.873], [3.323, 14.185, 13.977], [8.947, 7.927, 4.741], [9.719, 13.197, 13.118], [11.381, 9.638, 2.532], [9.998, 6.578, 1.33], [13.537, 0.566, 2.635], [3.527, 6.406, 0.108], [5.652, 9.715, 6.53], [11.523, 8.72, 13.354], [10.633, 5.022, 13.046], [10.426, 12.093, 6.402], [3.38, 3.36, 12.954], [14.152, 13.571, 13.384], [1.477, 0.551, 6.827], [13.256, 2.097, 9.05], [2.496, 0.869, 3.055], [11.673, 0.755, 1.262], [8.871, 5.615, 9.486], [0.138, 4.004, 12.131], [12.725, 10.699, 13.705], [8.305, 0.027, 8.669], [5.412, 2.335, 1.421], [7.294, 6.269, 4.988], [7.274, 3.06, 11.973], [12.908, 9.554, 7.084], [12.946, 5.092, 3.694], [12.678, 7.782, 5.527], [2.165, 2.036, 9.932], [10.952, 3.478, 11.31], [2.437, 2.512, 7.615], [6.768, 11.432, 2.153], [6.011, 3.147, 8.271], [10.513, 14.096, 5.221], [5.443, 11.679, 13.054], [1.317, 10.025, 4.28], [5.041, 14.112, 6.994], [8.375, 11.517, 3.907], [3.48, 6.162, 7.087], [12.262, 12.971, 10.271], [14.177, 12.024, 9.295], [13.006, 6.068, 9.034], [1.18, 5.74, 8.021], [4.061, 8.579, 0.895], [12.691, 11.465, 5.814], [1.204, 7.799, 9.323], [4.107, 3.359, 4.806], [8.386, 8.323, 1.271], [5.32, 5.927, 11.002], [7.869, 2.424, 4.693], [4.746, 11.211, 3.341], [3.406, 8.525, 9.406], [2.501, 7.134, 12.556], [12.99, 2.015, 5.478], [11.693, 2.568, 7.368], [9.351, 9.062, 8.309], [9.306, 11.329, 0.086], [7.21, 7.492, 13.867], [0.35, 11.763, 3.046], [6.997, 0.286, 4.416], [7.638, 12.242, 8.208], [5.671, 9.819, 11.61], [4.986, 0.22, 10.931], [14.374, 3.853, 5.154], [2.966, 13.441, 7.814], [1.158, 0.588, 1.132], [7.769, 0.018, 13.327], [8.911, 10.869, 9.728], [7.679, 7.402, 8.378], [3.252, 5.618, 4.88], [2.443, 11.324, 11.88], [8.795, 2.786, 0.817], [3.712, 10.22, 7.755], [0.627, 8.152, 13.539]]}}, "structure_relaxed_by_dft": {"cubic_cell_side_angstrom": 14.37, "positions_angstrom": {"As": [[5.428, 4.423, 12.925], [6.886, 13.134, 11.393], [2.174, 4.247, 10.872], [3.628, 3.383, 2.593], [10.894, 2.972, 1.783], [8.909, 13.592, 3.294], [11.153, 11.527, 1.235], [11.889, 7.773, 1.253], [10.476, 6.787, 6.014], [1.808, 13.782, 12.258]], "Ge": [[7.303, 3.312, 2.537], [1.702, 9.083, 1.146], [6.03, 0.758, 8.669], [12.883, 4.212, 10.16], [6.924, 4.287, 10.034]], "Se": [[10.794, 4.867, 4.537], [0.375, 10.523, 11.233], [4.914, 8.94, 4.425], [7.503, 9.002, 11.932], [1.536, 11.468, 1.24], [6.539, 5.55, 2.817], [12.06, 4.37, 0.126], [13.12, 0.418, 11.158], [0.786, 8.136, 3.147], [2.879, 14.232, 0.033], [8.848, 7.944, 4.599], [9.828, 12.787, 12.835], [11.319, 9.65, 2.673], [9.797, 6.553, 1.279], [13.376, 0.283, 2.343], [3.564, 6.406, 0.219], [5.631, 9.555, 6.58], [11.464, 8.699, 13.446], [10.524, 5.046, 12.866], [10.54, 12.084, 6.384], [3.272, 3.274, 12.873], [13.969, 13.771, 13.192], [1.337, 0.451, 6.812], [13.232, 2.207, 8.847], [2.214, 1.493, 3.079], [11.595, 0.729, 0.991], [8.836, 5.595, 9.45], [0.034, 3.919, 11.983], [12.567, 10.719, 13.792], [8.276, 14.277, 8.457], [5.466, 2.233, 1.467], [7.225, 6.285, 4.983], [7.175, 2.979, 11.95], [12.846, 9.41, 7.163], [12.864, 5.194, 3.531], [12.603, 7.766, 5.469], [2.447, 2.092, 9.773], [10.81, 3.479, 11.129], [2.31, 2.497, 7.436], [6.613, 11.302, 2.238], [6.36, 3.049, 8.062], [10.618, 13.971, 5.016], [5.629, 11.995, 13.127], [1.41, 9.989, 4.472], [4.918, 14.004, 6.826], [8.277, 11.4, 3.954], [3.594, 5.456, 7.683], [12.307, 12.933, 9.994], [14.2, 11.729, 9.271], [12.817, 6.181, 8.993], [1.121, 5.648, 8.133], [4.04, 8.574, 1.038], [12.836, 11.418, 6.008], [1.186, 7.745, 9.381], [4.256, 3.082, 4.88], [8.167, 8.246, 1.234], [5.258, 5.774, 10.898], [8.131, 2.401, 4.587], [4.608, 11.062, 3.449], [3.39, 8.478, 9.483], [2.478, 7.088, 12.634], [13.085, 2.112, 5.317], [11.679, 2.6, 7.136], [9.324, 8.895, 8.244], [9.089, 11.171, 0.04], [7.073, 7.477, 13.672], [0.263, 11.615, 3.25], [7.083, 0.333, 4.458], [7.64, 12.089, 7.903], [5.442, 10.072, 11.752], [5.047, 0.179, 10.748], [14.315, 4.073, 5.077], [2.9, 13.341, 7.809], [1.088, 1.135, 0.978], [8.253, 0.144, 12.844], [8.824, 10.752, 9.549], [7.549, 7.298, 8.302], [3.931, 5.432, 5.409], [2.389, 11.394, 12.047], [8.788, 2.915, 0.693], [3.727, 10.136, 7.818], [0.565, 7.994, 13.676]]}}, "run_times": ["melt and quench on a learned NEP in LAMMPS, and an anneal on PET-MAD-S 1.6, 6 runs (97 to 104 atoms): 805 to 894 s each on 4 vCPUs (AMD EPYC).", "r²SCAN+rVV10 relaxation in VASP, 6 runs (97 to 104 atoms): 435 to 1,487 s each on 16 vCPUs (AMD EPYC, Intel Xeon).", "r²SCAN response to a field in VASP, 4 runs (97 to 104 atoms): 1,199 to 3,640 s each on 16 vCPUs (AMD EPYC, Intel Xeon).", "r²SCAN+rVV10 force constants in VASP, 4 runs (97 to 104 atoms): 363 to 674 s each on 16 vCPUs (AMD EPYC, Intel Xeon).", "r²SCAN+rVV10 elastic constants in VASP, 6 runs (97 to 104 atoms): 685 to 1,246 s each on 16 vCPUs (AMD EPYC, Intel Xeon).", "HSE06 levels in VASP, 4 runs (97 to 104 atoms): 253 to 262 s each on 16 vCPUs (AMD EPYC, Intel Xeon).", "r²SCAN optical spectrum in VASP, 4 runs (97 to 104 atoms): 484 to 869 s each on 16 vCPUs (AMD EPYC, Intel Xeon)."]}